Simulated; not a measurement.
{"formula": "V2Pd9Pt", "space_group": "P4/mmm", "property": "relaxed structure and formation energy", "method": {"name": "r²SCAN", "program": "dft", "known_error": "On magnetic metals in our tests, it missed measured formation enthalpies by 0.08 eV per atom and volumes by 2% on average. Its competing phases and elements may have used any of our builds. Put on one zero, their energies agreed within 0.13 meV per atom in nine of ten, but about one magnetic run in fifty ended in another state."}, "notes": ["A learned potential took the relaxation's first steps, and DFT finished it. No distortion of lower symmetry was looked for, except any that an order of spins or orbitals brings, so the crystal may be unstable against one.", "The values with spin–orbit coupling rest on a further run, with no atom moved and the spins started along c. All the others leave it out.", "The hull is built from a list of measured and predicted phases of these elements, in the same method. Most of those were relaxed by a learned potential and then loosely by DFT, which in a few left the potential's cell as it was.", "In our tests the cohesive energies of 22 transition metals missed by 0.4 eV per atom on average, and a compound carries its elements' errors in proportion.", "The states at the Fermi level are averaged over about 0.1 eV.", "A label such as Pd1 counts that element's sites, in the structure's order.", "The formation energy is relative to bcc V, fcc Pd (ferromagnetic in r²SCAN, unlike the real metal; the moments lower that metal by about 10 meV per Pd atom) and fcc Pt.", "Our list of phases has no other structure of this formula, so none was compared.", "r²SCAN can give a metal moments that are too large, or that the real one lacks, and can choose the wrong order."], "values": {"formation_energy_eV_per_atom": -0.214, "energy_above_hull_meV_per_atom": 40, "cohesive_energy_eV_per_atom": 4.54, "band_gap_eV": 0.0, "states_at_fermi_level_per_eV_per_atom": 0.9, "unenhanced_sommerfeld_coefficient_mJ_per_K2_per_mol_of_atoms": 2.12, "density_g_per_cm3": 11.83, "volume_Å3_per_atom": 14.68, "magnetic_order": "antiferromagnetic", "kind_of_order_is_decided_in_this_method": true, "net_moment_μB_per_formula_unit": 0.0, "formation_energy_with_spin_orbit_eV_per_atom": -0.212, "band_gap_with_spin_orbit_eV": 0.0, "states_at_fermi_level_with_spin_orbit_per_eV_per_atom": 0.91, "dimensions_of_bonding": 3, "is_polar": false, "nearest_neighbours_Å": {"V–Pd": 2.66, "Pd–Pd": 2.72, "Pd–Pt": 2.74}, "neighbours": {"V": "12 Pd (4 at 2.66, 4 at 2.74 and 4 at 2.78 Å) [cuboctahedron]", "Pd1": "4 Pt at 2.74 Å and 8 Pd at 2.81 Å [cuboctahedron]", "Pd2": "8 Pd (4 at 2.72 and 4 at 2.74 Å) and 4 V at 2.78 Å [cuboctahedron]", "Pd3": "8 Pd at 2.72 Å and 4 V at 2.74 Å [cuboctahedron]", "Pd4": "2 V at 2.66 Å, 8 Pd (2 at 2.72, 4 at 2.74 and 2 at 2.81 Å) and 2 Pt at 2.81 Å [cuboctahedron]", "Pt": "12 Pd (4 at 2.74 and 8 at 2.81 Å) [cuboctahedron]"}, "shortest_distances_of_other_pairs_Å": {"V–Pt": 3.87, "V–V": 3.87, "Pt–Pt": 3.87}, "lowest_mixture_of_other_formulas": [{"formula": "VPd8", "space_group": "I4/mmm", "share_of_atoms": 0.75, "formation_energy_eV_per_atom": -0.173, "structure_is_by_analogy": true}, {"formula": "VPdPt", "space_group": "Cmcm", "share_of_atoms": 0.25, "formation_energy_eV_per_atom": -0.498, "structure_is_from": "our own calculations"}], "energy_above_that_mixture_meV_per_atom": 40}, "structure": {"cell": {"a": 3.873, "c": 11.74}, "sites": [["V", "2g", 0, 0, 0.3296], ["Pd", "1c", 0.5, 0.5, 0], ["Pd", "2e", 0, 0.5, 0.5], ["Pd", "2h", 0.5, 0.5, 0.337], ["Pd", "4i", 0, 0.5, 0.1739], ["Pt", "1a", 0, 0, 0]], "relaxed_in": "r²SCAN", "before_relaxation": {"source": "a calculated one from the Alexandria database", "space_group": "P4/mmm", "cell": {"a": 3.909, "c": 11.764}, "sites": [["V", "2g", 0, 0, 0.3277], ["Pd", "1c", 0.5, 0.5, 0], ["Pd", "2e", 0, 0.5, 0.5], ["Pd", "2h", 0.5, 0.5, 0.338], ["Pd", "4i", 0, 0.5, 0.1758], ["Pt", "1a", 0, 0, 0]]}}, "run_times": {"relaxation_and_ground_state": ["The learned potential PET-OMat, first guess at the structure, which DFT may not use (12 atoms): 9 s on 4 vCPUs (Intel Xeon).", "r²SCAN single point, 4 runs (12 atoms): from 22 s (50 k-points, spin-polarised) to 95 s (256 k-points, spin-polarised, light settings) on 4 vCPUs (Intel Xeon), summing to 3.3 min.", "r²SCAN single point, 13 runs (spin-polarised): from 10 s to 58 s (both of those: 24 atoms, 128 k-points, light settings) on 16 vCPUs, summing to 5.7 min.", "r²SCAN relaxation, 2 runs (spin-polarised, 5 steps): 12 s (12 atoms, 200 k-points) and 40 s (24 atoms, 120 k-points) on 16 vCPUs (AMD EPYC).", "r²SCAN single point with band energies (24 atoms, 294 k-points, bands at 72 k-points, spin-polarised): 52 s on 16 vCPUs (AMD EPYC).", "r²SCAN single point with density of states (24 atoms, 64 k-points, 512-point k-mesh for the density of states, spin-polarised): 2.2 min on 16 vCPUs (Intel Xeon).", "r²SCAN+SOC single point with density of states (24 atoms, 64 k-points, 512-point k-mesh for the density of states): 2.2 min on 16 vCPUs (AMD EPYC).", "Together these used 3.4 vCPU-hours."]}}